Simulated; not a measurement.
{"formula": "CuCdF6", "space_group": "R-3", "property": "magnetic ground state among collinear orders", "method": {"name": "r²SCAN", "program": "dft", "known_error": "On oxides and halides that come out as metals without a U in our tests, it told rightly whether a magnet has a net moment or is an antiferromagnet in 25 of 44, and gave moments to 32 of 38 that have no magnetic order. Its competing phases and elements may have used any of our builds. Put on one zero, their energies agreed within 0.13 meV per atom in nine of ten, but about one magnetic run in fifty ended in another state."}, "notes": ["The moments are spins alone, and a site's is that within a sphere whose radius is about 0.4 of its atom's shortest bond.", "The polarisation is averaged over about 0.1 eV.", "Without a U, r²SCAN can turn an insulating oxide or halide with moments into a metal.", "r²SCAN can give a metal moments that are too large, or that the real one lacks, and can choose the wrong order."], "caution": "Some of these results are doubtful; see the notes after them.", "structure": {"cell": {"a": 5.04, "c": 13.968}, "sites": [["Cu", "3a", 0, 0, 0], ["Cd", "3b", 0, 0, 0.5], ["F", "18f", -0.0032, 0.2933, 0.076]], "relaxed_in": "r²SCAN", "starting_structure": "a calculated one from the Alexandria database"}, "values": {"magnetic_order": "ferromagnetic", "kind_of_order_is_decided_in_this_method": true, "net_moment_μB_per_formula_unit": 1.0, "magnetisation_T": 0.11, "site_moments_μB": {"Cu": 0.65, "F": [0.12, 0.02]}, "spin_polarisation_at_fermi_level_percent": 100, "whole_band_gap_of_the_insulating_spin_eV": 1.37, "list_of_orders": [{"order": "parallel spins", "energy_meV_per_magnetic_atom": 0}, {"order": "spins opposed in 1/3 of the Cu–Cu pairs at 5.07 Å and 1/6 at 5.49 Å", "energy_meV_per_magnetic_atom": 25}, {"order": "spins opposed in 2/3 of the Cu–Cu pairs at 5.07 Å and 2/3 at 5.49 Å", "energy_meV_per_magnetic_atom": 37}, {"order": "spins opposed in 2/3 of the Cu–Cu pairs at 5.07 Å and 1/3 at 5.49 Å", "energy_meV_per_magnetic_atom": 53}]}, "ground_state": {"method": "r²SCAN", "program": "dft", "energy_above_hull_meV_per_atom": 53}, "notes_on_the_results": {"notes": ["By their coarse meshes of k-points, the list's energies can be several meV off.", "This is the lowest state found from eight collinear starts. The list's distances and energies, per Cu, are from rougher runs with fewer k-points, on the structure to which parallel spins first relaxed. With the two compared states relaxed and with the full k-points, the best other state (spins opposed in 2/3 of the pairs at 5.07 Å and 2/3 at 5.49 Å) lies 4.4 meV per Cu higher. The list leaves out further states, from +66 up.", "Parallel spins gain 7.3 meV per Cu on leaving the crystal's symmetry, under which the electrons share a degenerate level's orbitals equally. That comes from filling some of those orbitals rather than others, together with the distortion, and mostly from the filling if the atoms hardly move.", "A distortion to a lower symmetry strains the crystal by up to 2.2% and shifts atoms by up to 0.03 Å, which is averaged out in the structure that is given. Before that averaging, Cu has 6 F (4 at 1.80 and 2 at 1.88 Å).", "It is a half-metal, with its gap in the minority spin."]}}